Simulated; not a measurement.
{"formula": "Cu2O", "space_group": "Pn-3m", "property": "a dopant's or impurity's charge states, levels and formation energy", "of": {"defect": "Br on O's site"}, "series": ["Guests on O's site in Cu2O (Pn-3m)", "Br on O's site in different crystals"], "results": {"r²SCAN": {"method": {"name": "r²SCAN supercell at one k-point, searched from several starting structures in PBEsol, corrected for its size, and set against HSE06's band edges", "program": "VASP 6.6.1 for the supercells and the alignment of the band edges, and our DFT code for the host's permittivities, gap in HSE06 and competing phases, with our own scripts for the search, the relaxations and the size correction", "known_error": "As it's run here, 16 levels of single donors were 0.12 eV from measured ones on average, or 39% of their mean depth. It gave no value for 4 more, which may be the harder ones. The tests of the method as it's run here weren't blind: the calculation, and our rules for which values count, were refined after results on those cases had been seen, though nothing was fitted to them. With earlier builds and no larger supercell, a blind test missed our pass mark on 20 donors, whose depths were 0.15 eV from measured ones on average (75% of the mean depth). Formation energies were checked only for 8 interstitial 3d metals in Si, and were 0.43 eV (16%) from measured ones on average, and mostly too low.", "formation_energies": "They are VASP's, and aren't shifted to our DFT code's, since no repeat in that code gave one. Only one of the host's elements is set by our DFT code's formation energy of the host. VASP's PAW files here are lighter, and on 247 binary compounds such files' formation energies differed from our DFT code's by 2% on average, but by up to 0.6 eV an ion in oxides."}, "values": {"stable_charges": null, "transition_levels": null, "formation_energy_with_fermi_level_at_valence_band_top_eV": null, "formation_energy_with_fermi_level_in_mid_gap_eV": null}}, "HSE06": {"method": {"name": "HSE06 supercell at one k-point, with the atoms relaxed from where r²SCAN left them after a search in PBEsol, and also from where the other hybrid did, and corrected for its size", "program": "Our DFT code, after the semilocal runs in VASP 6.6.1, with our own scripts for the search, the relaxations and the size correction", "known_error": "As it's run here, 19 levels of single donors were 0.10 eV from measured ones on average, or 32% of their mean depth. It gave no value for 1 more, which may be the harder ones. The tests of the method as it's run here weren't blind: the calculation, and our rules for which values count, were refined after results on those cases had been seen, though nothing was fitted to them. With an earlier build of VASP, no larger supercell and the atoms held, a blind test missed our pass mark on 20 donors, whose depths were 0.13 eV from measured ones on average (59% of the mean depth)."}, "values": {"stable_charges": null, "transition_levels": null}}, "DD-RSH-CAM": {"method": {"name": "DD-RSH-CAM supercell at one k-point, with the atoms relaxed from where r²SCAN left them after a search in PBEsol, and also from where the other hybrid did, and corrected for its size", "program": "Our DFT code, after the semilocal runs in VASP 6.6.1, with our own scripts for the search, the relaxations and the size correction", "known_error": "As it's run here, 20 levels of single donors were 0.15 eV from measured ones on average, or 50% of their mean depth, and mostly too deep. The tests of the method as it's run here weren't blind: the calculation, and our rules for which values count, were refined after results on those cases had been seen, though nothing was fitted to them. With an earlier build of VASP, no larger supercell and the atoms held, a blind test missed our pass mark on 17 donors, whose depths were 0.19 eV from measured ones on average (79% of the mean depth)."}, "values": {"stable_charges": null, "transition_levels": null}}}, "agreement": "No functional gave this defect settled charges or levels, so there are none to compare.", "explaining_quantities": {"about": "These are for the first supercell, and the charges that came out stable, except those whose energy is only an estimate. Each functional relaxes from the last one's structure, and stops once it's predicted to gain under 8 meV more (16 in r²SCAN, after its first step), so distances may be a few hundredths of an Å off its own minimum, or still the last one's. One k-point can split bonds that should be equal, by as much as 6% for a soft centre in a narrow gap, and so a splitting of that size doesn't show a real distortion. A guest's move off its site may be false too. Orbitals are Kohn–Sham ones at the supercell's one k-point, which misses the band edges, and count from that functional's own valence-band top with no correction for the cell's charge, so they aren't transition levels. The nearest atoms needn't all be bonded.", "host_band_edges_on_r²SCAN's_structure_with_the_mean_potentials_aligned": {"r²SCAN": {"valence_band_top_eV": 0.0, "conduction_band_bottom_eV": 0.79}, "HSE06": {"valence_band_top_eV": -0.82, "conduction_band_bottom_eV": 1.21}}, "r²SCAN": {"moments_and_shares": "within VASP's atomic spheres", "nearest_atoms_of_the_replaced_atom_Å": {"Cu": [1.84, 1.84, 1.84, 1.84]}, "by_charge": {"+1": {"is_settled": false, "nearest_atoms_Å": {"Cu": [2.33, 2.35, 2.35, 2.36]}, "guest_off_its_site_Å": 0.84, "largest_move_of_a_host_atom_Å": 0.84, "the_cell's_moment_μB": 0, "highest_filled_orbital": {"eV": -0.16, "percent_on_the_guest": 0}, "lowest_empty_orbital": {"eV": 0.86, "percent_on_the_guest": 4}}, "0": {"is_settled": false, "nearest_atoms_Å": {"Cu": [2.34, 2.5, 2.57, 2.59]}, "guest_off_its_site_Å": 0.9, "largest_move_of_a_host_atom_Å": 1.59, "the_cell's_moment_μB": 1, "moment_on_the_guest_μB": 0.05, "highest_filled_orbital": {"eV": 0.33, "percent_on_the_guest": 6}, "lowest_empty_orbital": {"eV": 0.58, "percent_on_the_guest": 5}}}}, "HSE06": {"moments_and_shares": "Hirshfeld's and Voronoi's, in our DFT code", "nearest_atoms_of_the_replaced_atom_Å": {"Cu": [1.84, 1.84, 1.84, 1.84]}, "by_charge": {"+1": {"is_settled": false, "nearest_atoms_Å": {"Cu": [2.29, 2.32, 2.32, 2.33]}, "guest_off_its_site_Å": 0.63, "largest_move_of_a_host_atom_Å": 0.82, "the_cell's_moment_μB": 0, "highest_filled_orbital": {"eV": -0.14, "percent_on_the_guest": 0}, "lowest_empty_orbital": {"eV": 2.19, "percent_on_the_guest": 4}}, "0": {"is_settled": false, "nearest_atoms_Å": {"Cu": [2.34, 2.5, 2.51, 2.62]}, "guest_off_its_site_Å": 0.96, "largest_move_of_a_host_atom_Å": 1.56, "the_cell's_moment_μB": 1, "moment_on_the_guest_μB": 0.08, "highest_filled_orbital": {"eV": 0.78, "percent_on_the_guest": 9}, "lowest_empty_orbital": {"eV": 1.82, "percent_on_the_guest": 7}}}}, "DD-RSH-CAM": {"moments_and_shares": "Hirshfeld's and Voronoi's, in our DFT code", "nearest_atoms_of_the_replaced_atom_Å": {"Cu": [1.84, 1.84, 1.84, 1.84]}, "by_charge": {"+1": {"is_settled": false, "nearest_atoms_Å": {"Cu": [2.31, 2.32, 2.33, 2.34]}, "guest_off_its_site_Å": 0.5, "largest_move_of_a_host_atom_Å": 0.77, "the_cell's_moment_μB": 0, "highest_filled_orbital": {"eV": -0.06, "percent_on_the_guest": 0}, "lowest_empty_orbital": {"eV": 2.64, "percent_on_the_guest": 4}}, "0": {"is_settled": false, "nearest_atoms_Å": {"Cu": [2.35, 2.52, 2.53, 2.75]}, "guest_off_its_site_Å": 1.07, "largest_move_of_a_host_atom_Å": 1.56, "the_cell's_moment_μB": 1, "moment_on_the_guest_μB": 0.05, "highest_filled_orbital": {"eV": 1.06, "percent_on_the_guest": 11}, "lowest_empty_orbital": {"eV": 3.12, "percent_on_the_guest": 6}}}}}, "structure": {"host": {"relaxed_in": "r²SCAN", "relaxed_by": "our DFT code", "origin_choice": 2, "cell": {"a": 4.247}, "sites": [["Cu", "4b", 0, 0, 0], ["O", "2a", 0.25, 0.25, 0.25]], "starting_structure": "a measured one from the Crystallography Open Database"}, "defect_in_r²SCAN": {"supercell_vectors_Å": [[0.0, -4.247, -8.493], [-8.493, 0.0, 4.247], [-4.247, 8.493, 0.0]], "the_16_nearest_atoms_from_the_guest_by_charge_Å": {"+1, not settled": [["Cu", -2.26, 0.42, 0.4], ["Cu", 0.51, -2.28, 0.27], ["Cu", -1.33, -1.34, -1.41], ["Cu", 0.28, 0.54, -2.28], ["Cu", 0.7, 0.79, 2.79], ["Cu", 0.73, 2.88, 0.62], ["O", 1.79, 1.81, 1.69], ["Cu", 2.89, 0.76, 0.64], ["Cu", -1.63, -1.49, 2.63], ["Cu", 2.63, -1.57, -1.59], ["Cu", -1.6, 2.66, -1.69], ["O", -2.64, 1.75, 1.72], ["O", 1.78, -2.68, 1.64], ["O", 1.63, 1.84, -2.66], ["O", -0.54, -0.34, 3.58], ["O", -0.49, 3.63, -0.57]], "0, not settled": [["Cu", -2.19, -0.46, -0.66], ["Cu", 0.13, 1.79, 1.74], ["Cu", 1.89, 1.74, 0.06], ["Cu", 1.92, 0.08, 1.73], ["Cu", 1.57, -2.71, -0.6], ["Cu", 1.52, -0.52, -2.76], ["O", -1.81, -1.86, -1.95], ["Cu", -0.68, -2.72, 1.66], ["Cu", -0.76, 1.66, -2.78], ["O", 2.57, -1.49, -1.58], ["Cu", -2.85, -0.41, 1.77], ["Cu", -2.9, 1.86, -0.43], ["O", -1.69, -1.54, 2.68], ["O", -1.7, 2.7, -1.57], ["Cu", 3.63, -0.4, -0.51], ["Cu", -0.51, -0.49, 3.66]]}}}, "notes": {"on all the methods": ["Charges from +1 to −3 were calculated, in a supercell of 54 atoms whose images lie 9.5 Å apart. There, at one mean-value k-point, away from Γ, VASP relaxed 19 defect structures with PBEsol, and then, with r²SCAN, the best at each charge that the defect held. A relaxation stops, often at its first step in the second functional, once it is predicted to gain under 4 meV more in the first or 8 meV in the second (16 after its first step), and that gain is counted. One that runs out of steps may have up to 50 meV left. The size correction (after Kumagai and Oba) uses a static permittivity of 9.2.", "Only the nearest neighbours are listed, so longer bonds may be left out.", "Every value leaves out spin–orbit coupling, which in r²SCAN narrows the host's gap by 0.09 eV (11%).", "The host was relaxed with its symmetry kept. On a coarser k-mesh that both codes took, VASP's gap with the supercell's PAW files differs from our DFT code's in HSE06 by +0.007 eV (+0.4%), and in DD-RSH-CAM by +0.018 eV (+0.8%).", "DD-RSH-CAM's share of exact exchange comes from the electronic permittivity in r²SCAN, and wasn't made self-consistent. Fitted to the screening in the random-phase approximation on r²SCAN's bands, its inverse range is 1.37 Å⁻¹.", "The search can miss a lower structure. In the quickest 59 settled defects of a random sample, twelve further random starting structures at each charge that they held lowered the least energy at some Fermi level by over 0.1 eV in 8, in r²SCAN's first supercell, and by up to 1.3 eV (26% of that gap). This record's search had no such random structures.", "To scale any error here, 0.1 eV is 4.9% of this crystal's gap in HSE06. The tests and other runs of ours that the methods' notes cite mostly used earlier builds of the programs."], "on r²SCAN": ["The band edges are HSE06's, by our DFT code, 2.0 eV apart, with the top placed by VASP. Aligned by the mean electrostatic potential, HSE06's valence-band top lies 0.82 eV below r²SCAN's, and its conduction-band bottom 0.42 eV above r²SCAN's, whose gap is 0.79 eV with the supercell's settings. Unless it is said below, a deep level stays put while those edges move, so its depth changes by that edge's shift.", "The defect's levels aren't settled, since at a charge of −1 and −2 a rearrangement reached the far half of the cell. Started from the same rearrangement, the perfect supercell gains nothing that matters in PBEsol, so the rearrangement is the defect's own, and reaches too far for this cell.", "The study goes on without counting those runs of the defect, so none of the numbers below is settled. That leaves no calculated state at a charge of −1 and −2, though one there may be stable. It may lie far lower, so any formation energy below may be far too high, and any charge beyond those that were calculated is a guess. As the Fermi level rises through the gap, the defect's charge goes from +1 to 0. (+1/0) lies 0.82 eV above the valence-band top and 1.21 eV below the conduction-band bottom. A missing state could only deepen the donor level.", "At a charge of +1, it has 4 Cu at 2.35 Å, where O had 4 Cu at 1.84 Å, and lies 0.8 Å off the site, and 3 Cu atoms have moved 0.7 to 0.8 Å off their sites. At a charge of 0, with one unpaired electron and 42% of the atoms' spin on four Cu, it has 4 Cu at 2.34 to 2.59 Å, where O had 4 Cu at 1.84 Å, and lies 0.9 Å off the site, and one Cu atom has moved 1.6 Å away from the defect's site.", "Formation energy, not settled: 2.67 eV with the Fermi level in mid-gap (1.85 eV at the valence-band top and 2.67 eV at the conduction-band bottom), under the conditions of growth that favour the defect most, with chemical potentials, counted from the elements at 0 K, of −1.08 eV for Br and −1.57 eV for O, in equilibrium with Br₂ gas at 1000 K and 1 bar, elemental Cu and solid CuO from the Materials Project. These energies put the crystal 34 meV per atom above its competing phases of other formulas, so it is taken as level with them, which narrows the chemical potentials' range or fixes them.", "At a charge of +1 the defect can capture an electron from the conduction-band bottom, which frees 1.21 eV. Its luminescence isn't settled, since in one parabola the forces would account for under half of the relaxation within the cell (as where a bond forms or breaks, or more rarely where one k-point sets the two states' unlike orientations apart in energy). The atoms then move, by 19.1 amu^½ Å in mass-weighted distance. Any error in HSE06's gap passes into these energies. The two charges' structures weren't found in matching places and orientations, and copies that are alike in the crystal can differ in energy in this supercell at its one k-point. So the final state was relaxed again from its copy nearest the initial structure, and ended 0.12 eV higher.", "At a charge of −1, −2 and −3 at least one starting structure didn't settle, or moved atoms too far out for this cell, and is left out.", "These further numbers aren't settled. States at a charge of −1 and −2 aren't counted, since a rearrangement reached the far half of the cell. If they are counted, then by r²SCAN's own states, at +1, 0, −1 and −2, (0/−1) lies 0.61 eV below the conduction-band bottom, and the uncounted state at a charge of −2 misses being stable by 0.78 eV. A carrier in a wide orbital is counted from its band edge there, and moves with it from r²SCAN to HSE06. The energy of so spread an electron depends on the cell. At its one k-point, the perfect crystal's lowest empty level lies 0.35 eV above the conduction-band bottom.", "The chemical potentials rest on energies at 0 K in r²SCAN, by our DFT code, of the elements, the host and any competing phases, each relaxed within its symmetry and searched for lower magnetic states in small cells. Those phases were picked from lists of known and predicted crystals by earlier calculations and learned potentials' estimates, so one may have been missed. Unmeasured cells that seem to be only the host with a little of the guest weren't counted."], "on HSE06": ["The defect's levels aren't settled, since at a charge of −1 and −2 a rearrangement reached the far half of the cell. Started from the same rearrangement, the perfect supercell gains nothing that matters in PBEsol, so the rearrangement is the defect's own, and reaches too far for this cell. The study goes on without counting those runs of the defect, so none of the numbers below is settled. That leaves no calculated state at a charge of −1 and −2, though one there may be stable. It may lie far lower, so any formation energy below may be far too high, and any charge beyond those that were calculated is a guess.", "Our DFT code then relaxed the perfect cell and five of the defect's structures in HSE06, on the same lattice. The perfect cell's atoms moved by up to 0.01 Å, which gained 0.01 eV, and the defect's structures were given the same moves beforehand. The valence-band top is the perfect cell's highest level, moved by HSE06's step from its k-point to the true top, and the gap of 2.0 eV is HSE06's by our DFT code.", "At each structure's end our DFT code searched for a lower electronic state, with the net spin free. The atoms were held in that search, so it can miss a state that is lower only once they have moved. For the states that count it found none more than 0.03 eV lower.", "At a charge of +1 the defect was also relaxed from the structure and spin that it has in DD-RSH-CAM, which gave no clearly lower state that it holds tightly.", "As the Fermi level rises through the gap, the defect's charge goes from +1 to 0. (+1/0) lies 1.13 eV above the valence-band top and 0.90 eV below the conduction-band bottom.", "Counting from the valence-band top, the study from r²SCAN's energies, in the same gap, has (+1/0) at 0.82 eV.", "At a charge of +1, it has 4 Cu at 2.29 to 2.33 Å, where O had 4 Cu at 1.84 Å, and lies 0.6 Å off the site, and 3 Cu atoms have moved 0.7 to 0.8 Å off their sites. At a charge of 0, with one unpaired electron and 56% of the atoms' spin on three Cu, one Br and one O, it has 4 Cu at 2.34 to 2.62 Å, where O had 4 Cu at 1.84 Å, and lies 1.0 Å off the site, and one Cu atom has moved 1.6 Å away from the defect's site.", "The defect's own relaxation in HSE06 gained 0.15 eV at +1 and 0.20 eV at 0.", "At a charge of 0 the defect can capture a hole from the valence-band top, which frees 1.13 eV. Its luminescence isn't settled, since its levels aren't, so these numbers are only for information. The atoms then move, by 15.5 amu^½ Å in mass-weighted distance, and give 0.35 eV to phonons, so the emission peaks at 0.78 eV. By the forces that set off that motion, the phonons' mean energy is 26 meV, and so the Huang–Rhys factor is 14. That makes the band 0.22 eV wide at half its height in the cold, and 0.33 eV at 300 K. The two states' parabolas cross 0.43 eV up, which is the classical barrier to capture without light. Any error in HSE06's gap passes into these energies.", "At a charge of −1, −2 and −3 at least one starting structure didn't settle, or moved atoms too far out for this cell, and is left out.", "These further numbers aren't settled. States at a charge of −1 and −2 aren't counted, since a rearrangement reached the far half of the cell before the hybrid's own relaxation. If they are counted, then by HSE06's own states, at +1, 0, −1 and −2, (0/−1) lies 0.47 eV below the conduction-band bottom, and the uncounted state at a charge of −2 misses being stable by 0.43 eV."], "on DD-RSH-CAM": ["The defect's levels aren't settled, since at a charge of −1 and −2 a rearrangement reached the far half of the cell. Started from the same rearrangement, the perfect supercell gains nothing that matters in PBEsol, so the rearrangement is the defect's own, and reaches too far for this cell. The study goes on without counting those runs of the defect, so none of the numbers below is settled. That leaves no calculated state at a charge of −1 and −2, though one there may be stable. It may lie far lower, so any formation energy below may be far too high, and any charge beyond those that were calculated is a guess.", "Our DFT code then relaxed the perfect cell and five of the defect's structures in DD-RSH-CAM, on the same lattice. The perfect cell's atoms moved by up to 0.01 Å, which gained 0.01 eV, and the defect's structures were given the same moves beforehand. The valence-band top is the perfect cell's highest level, moved by DD-RSH-CAM's step from its k-point to the true top, and the gap of 2.3 eV is DD-RSH-CAM's by our DFT code. DD-RSH-CAM's share of exact exchange falls from 100% at short range to 12% at long range, which is the inverse of the crystal's electronic permittivity, and is half way between at 0.3 Å. In our tests DD-RSH-CAM gives Cu₂O its measured gap, but makes those of CuCl, CuBr and CuI 0.5 to 0.8 eV too wide.", "At each structure's end our DFT code searched for a lower electronic state, with the net spin held, since that search didn't finish in the perfect cell. The atoms were held in that search, so it can miss a state that is lower only once they have moved. For the states that count it found none more than 0.03 eV lower.", "At a charge of +1 the defect was also relaxed from the structure and spin that it has in HSE06, which gave no clearly lower state that it holds tightly.", "As the Fermi level rises through the gap, the defect's charge goes from +1 to 0. (+1/0) lies 1.23 eV above the valence-band top and 1.11 eV below the conduction-band bottom.", "Counting from the valence-band top, the study from r²SCAN's energies, in HSE06's gap of 2.0 eV, has (+1/0) at 0.82 eV. That puts (+1/0) 1.21 eV below HSE06's conduction-band bottom.", "At a charge of +1, it has 4 Cu at 2.31 to 2.34 Å, where O had 4 Cu at 1.84 Å, and lies 0.5 Å off the site, and 3 Cu atoms have moved 0.7 to 0.8 Å away from the defect's site. At a charge of 0, with one unpaired electron, it has 4 Cu at 2.35 to 2.75 Å, where O had 4 Cu at 1.84 Å, and lies 1.1 Å off the site, and one Cu atom has moved 1.6 Å away from the defect's site.", "The defect's own relaxation in DD-RSH-CAM gained 0.34 eV at +1 and 0.41 eV at 0.", "At a charge of 0 the defect can capture a hole from the valence-band top, which frees 1.23 eV. Its luminescence isn't settled, since its levels aren't, so these numbers are only for information. The atoms then move, by 15.7 amu^½ Å in mass-weighted distance, and give 0.62 eV to phonons, so the emission peaks at 0.61 eV. By the forces that set off that motion, the phonons' mean energy is 22 meV, and so the Huang–Rhys factor is 28. That makes the band 0.28 eV wide at half its height in the cold, and 0.43 eV at 300 K. The two states' parabolas cross 0.15 eV up, which is the classical barrier to capture without light. Any error in DD-RSH-CAM's gap passes into these energies.", "At a charge of −1, −2 and −3 at least one starting structure didn't settle, or moved atoms too far out for this cell, and is left out. ", "These further numbers aren't settled. States at a charge of −1 and −2 aren't counted, since a rearrangement reached the far half of the cell before the hybrid's own relaxation. If they are counted, then by DD-RSH-CAM's own states, at +1, 0, −1 and −2, the uncounted state at a charge of −1 misses being stable by 0.20 eV, and the uncounted state at a charge of −2 misses being stable by 0.59 eV."]}, "run_times": ["HSE06 single point, with a search for lower states, in our DFT code, 2 runs (54 atoms): 329 to 431 s each on 8 vCPUs (AMD EPYC, Intel Xeon).", "HSE06 relaxation, with a search for lower states, in our DFT code, 8 runs (54 atoms): 165 to 1,786 s each on 8 vCPUs (AMD EPYC, Intel Xeon).", "HSE06 band edges of the host in our DFT code (6 atoms): 7 s on 16 vCPUs (AMD EPYC).", "DD-RSH-CAM single point, with a search for lower states, in our DFT code, 2 runs (54 atoms): 321 to 2,139 s each on 8 vCPUs (AMD EPYC).", "DD-RSH-CAM relaxation, with a search for lower states, in our DFT code, 8 runs (54 atoms): 234 to 4,116 s each on 8 vCPUs (AMD EPYC, Intel Xeon).", "DD-RSH-CAM band edges of the host in our DFT code (6 atoms): 8 s on 16 vCPUs (AMD EPYC)."]}